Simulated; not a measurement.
{"formula": "La5Si2BO13", "space_group": "Pm", "property": "surface energy and band edges", "of": {"face": "(0 1 0)", "terminations": ["half a plane of La, with 2 O at 0.48 Å beneath it as cut", "half a plane of La, with 2 O at 0.48 Å beneath it as cut"]}, "method": {"name": "r²SCAN on a slab, with HSE06 for the band edges that are marked so", "program": "dft", "known_error": "In our tests on ten faces, ionisation energies were on average 0.4 eV off in HSE06 and 0.8 in r²SCAN, and up to 1.1 and 1.7 too low (MgO), and seven faces' affinities 0.3 and 0.4 eV off on average, and up to 0.9 and 1.2; the surface energy is untested."}, "notes": ["The cut leaves half of one plane on each side, and a face that ends in a whole plane can have very different values.", "The cut breaks 15.2 La–O (2.43 to 2.55 Å) bonds per nm², for the two new faces together.", "The slab's two sides end in the same planes, but their atoms may lie differently, so its energy and stress are their means, and any pair of numbers has one for each.", "The slab is bare and stoichiometric. A learned potential (PET-OMat) chose its cut and starting positions, from which r²SCAN relaxed it, with its middle held. A reconstruction may have been missed.", "The remaining notes are on the crystal's structure and ground state.", "The gap in r²SCAN is typically 20 to 30% too narrow, by our tests."], "values": {"mean_surface_energy_J_per_m2": 0.91, "ionisation_energy_eV": [4.49, 4.48], "electron_affinity_eV": [-0.39, -0.4], "ionisation_energy_hse06_eV": [5.14, 5.12], "electron_affinity_hse06_eV": [-0.99, -1.0], "mean_tensile_surface_stress_averaged_over_directions_N_per_m": 0.7, "outer_atoms_move_out_from_slab_middle_A": [{"La": -0.14}, {"La": -0.14}]}, "structure": {"cell": {"a": 9.532, "b": 7.235, "c": 9.552, "beta": 119.79}, "sites": [["La", "1a", 0, 0, 0], ["La", "1a", 0.2045, 0, 0.7482], ["La", "1a", 0.4925, 0, 0.242], ["La", "1b", 0.2357, 0.5, 0.2309], ["La", "1b", 0.4816, 0.5, 0.9836], ["La", "1b", 0.987, 0.5, 0.7752], ["La", "2c", 0.5872, 0.2482, 0.6713], ["La", "2c", 0.9033, 0.2518, 0.3283], ["Si", "1a", 0.2735, 0, 0.4053], ["Si", "1a", 0.6016, 0, 0.9648], ["Si", "1b", 0.2077, 0.5, 0.5978], ["Si", "1b", 0.6444, 0.5, 0.3704], ["B", "1a", 0.8347, 0, 0.6261], ["B", "1b", 0.8706, 0.5, 0.0316], ["O", "1a", 0.0781, 0, 0.3267], ["O", "1a", 0.2437, 0, 0.005], ["O", "1a", 0.3679, 0, 0.6011], ["O", "1a", 0.6533, 0, 0.5385], ["O", "1a", 0.7064, 0, 0.8729], ["O", "1a", 0.7216, 0, 0.1587], ["O", "1a", 0.8981, 0, 0.5121], ["O", "1b", 0.1116, 0.5, 0.4014], ["O", "1b", 0.2424, 0.5, 0.9933], ["O", "1b", 0.4021, 0.5, 0.6736], ["O", "1b", 0.5701, 0.5, 0.4895], ["O", "1b", 0.7567, 0.5, 0.8525], ["O", "1b", 0.7804, 0.5, 0.123], ["O", "1b", 0.8406, 0.5, 0.4707], ["O", "2c", 0.1453, 0.318, 0.651], ["O", "2c", 0.3331, 0.1821, 0.348], ["O", "2c", 0.4879, 0.182, 0.906], ["O", "2c", 0.5901, 0.319, 0.2537], ["O", "2c", 0.8906, 0.1686, 0.7346], ["O", "2c", 0.9766, 0.3308, 0.0794]], "relaxed_in": "r²SCAN", "starting_structure": "a calculated one from the Materials Project", "slab": {"atoms": 126, "thickness_A": 21.7, "surface_cell": {"a": 9.53, "b": 9.55, "gamma": 119.8}}}, "ground_state": {"method": "r²SCAN", "program": "dft", "energy_above_hull_meV_per_atom": 5, "magnetic_order": "none"}, "notes_on_the_results": {"notes": ["The slab's lowest empty level lies 1.1 eV below the crystal's conduction band. It isn't counted as a state of the face, since it is bound by under 0.7 eV, if at all, and so probably spreads into the vacuum."]}, "run_times": {"this_property": ["The learned potential PET-OMat, first guess at the structure, which DFT may not use (42 atoms): 21 s on 4 vCPUs (AMD EPYC).", "The learned potential PET-OMat, screening and relaxations of candidate slabs, 5 runs (at most 128 atoms): from 2.0 min (1 face) to 9.7 min (12 faces) on 16 vCPUs, summing to 20 min.", "r²SCAN single point, 28 runs: from 14 s (42 atoms, 3×3×3 k-mesh) to 8.4 min (126 atoms, 30 k-points, cell with vacuum) on 16 vCPUs, summing to 66 min.", "r²SCAN relaxation in a fixed cell, 4 runs (4 k-points, cell with vacuum): from 63 s (84 atoms, 6 steps) to 2.5 min (126 atoms, 8 steps) on 16 vCPUs (AMD EPYC), summing to 6.9 min.", "r²SCAN single point with band energies, 3 runs: from 17 s (42 atoms, 20 k-points, bands at 1 k-point) to 3.8 min (126 atoms, 6 k-points, bands at 14 k-points, cell with vacuum) on 16 vCPUs, summing to 7.1 min.", "r²SCAN single point with band energies (42 atoms, 12 k-points, bands at 1 k-point): 35 s on 4 vCPUs (AMD EPYC).", "HSE06 single point with band energies (42 atoms, 12 k-points, bands at 1 k-point): 16 s on 32 vCPUs (AMD EPYC).", "HSE06 single point, 2 runs (84 atoms, 4 k-points, cell with vacuum): 3.2 to 3.4 min each on 16 vCPUs (AMD EPYC).", "Together these used 29 vCPU-hours.", "These runs were for 7 cuts of its faces together."]}}